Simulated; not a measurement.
{"material": "amorphous Al₀.₅Ta₀.₅O₁.₄₅N₀.₃₆ on InP", "family": "amorphous insulators on silicon, germanium and other cubic channels", "design": {"channel": "InP", "host": "Al", "guest": "Ta", "share": 0.5, "nitrogen": 0.2}, "what": "one periodic stack of amorphous Al₀.₅Ta₀.₅O₁.₄₅N₀.₃₆ and InP(001), with two interfaces", "formula": "Al27In48Ta27N22O87P40", "method": "A stack is periodic, with two abrupt interfaces on InP(001), and has no native oxide, interlayer, hydrogen or fixed charge. Both of the channel's faces end in In. The insulator has just enough extra anions to take the electrons of the faces' cut bonds. The insulator was melted and quenched between the faces by the learned potential PET-MAD, with every mass set to 25 u, under restraints that keep the channel whole, its back bonds free of anions, the anions apart and the film unpolarised. Then r²SCAN relaxed it for up to about eight steps at one k-point, with the channel's inner planes held, and lined up the two sides by the potentials at their atoms. The insulator's edges are medians over 6 cells of the glass alone, which PET-MAD quenched and r²SCAN relaxed. They are from PBE0 with 1/ε∞ of exact exchange, in one snapshot of PET-MAD's zero-point and 300 K vibrations. The channel's edges are HSE06's at r²SCAN's lattice, with the valence edge raised as spin–orbit coupling raises r²SCAN's. The code is our DFT code, but for the channel's lattice and spin–orbit shift and the glass's ε∞, which are VASP's.", "check_against_measurements": {"summary": "This method failed its check, against internal photoemission from one group on 12 channels and photoemission from seven groups on silicon. Between channels, a change in the insulator's conduction edge over the channel's valence edge was 0.68 eV off (root mean square), where 0.5 was allowed and predicting no change gives 0.70. A change of insulator was 0.69 eV off for electrons, against 0.64, and 0.87 for holes, against 0.92. Without silica, both were about twice as far off as predicting no change. Against internal photoemission, the conduction edges of insulators other than silica lay 0.5 eV too low on silicon, on average, and 0.5 eV too high on germanium. Barriers for holes were 0.7 eV too high on average, and Al₂O₃'s and HfO₂'s on silicon 0.9 to 2.3 eV too high. Nine of the alloy channels weren't compared, SiGe among them. The channel's gap, which the barrier for electrons subtracts, is unchecked, as are the density, the permittivity and the bonds.", "properties": {}}, "caveats": ["The potential feels no long-range field, and it sets where the ions near the interface end up, and so the interface's dipole. Melting eight pairs again in r²SCAN moved their mean barriers by up to 0.7 eV, and the standard errors leave that out.", "A stack has a gap if r²SCAN gives it over 0.3 eV at its one k-point. The others are averaged in, and the mean is unsound if they are the majority.", "By our own rule, a cell is partly crystallised if its cations' strongest Bragg peak is over half a perfect crystal's. Glassy ones have 0.15 to 0.4 of it, and some lie between.", "The hybrid's gaps of these glasses can miss those of real films by about 2 eV either way. Silica's is 9.9 eV against a measured 8.9 (Afanas'ev and Stesmans, 2000)."], "against_photoemission": "This very pair wasn't compared. In the check's Al₂O₃ on InP, the insulator's conduction edge over the channel's valence edge is within 0.1 eV of one group's measured value, and the barrier for holes is 1.08 eV above what follows from that group's gap of the insulator. Nitrogen moves the valence edge, and this design may miss by another amount.", "this_stack": {"electron_barrier_ev": 1.928, "hole_barrier_ev": 1.512, "r2scan_gap_at_one_k_point_ev": 1.594}, "mean_of_all_stacks": {"electron_barrier_ev": 1.819, "hole_barrier_ev": 1.62, "percent_with_a_gap": 100.0}, "partly_crystallised": false, "strongest_bragg_peak_of_the_cations": 0.153, "mean_atom_of_the_channel_faces": {"bonds_to_insulator_anions": 2.375, "bonds_to_insulator_cations": 0.188, "bonds_along_the_face": 0.0, "share_with_under_four_bonds": 0.062}, "largest_force_left_ev_angstrom": 0.064, "quench_ps": 13.8, "structure_from_learned_potential": {"lattice_angstrom": [[11.81, 0.0, 0.0], [0.0, 11.81, 0.0], [0.0, 0.0, 32.76]], "sites_fractional": [["In", 0.024, 0.0359, 0.4592], ["In", 0.2711, 0.2644, 0.4574], ["In", 0.9848, 0.5202, 0.4518], ["In", 0.226, 0.7431, 0.4549], ["In", 0.5199, 0.0227, 0.4369], ["In", 0.7555, 0.2524, 0.4437], ["In", 0.5021, 0.498, 0.44], ["In", 0.6244, 0.7638, 0.4578], ["P", 0.1297, 0.3882, 0.4132], ["P", 0.3689, 0.136, 0.4044], ["P", 0.1219, 0.8852, 0.4109], ["P", 0.3646, 0.6331, 0.4064], ["P", 0.6334, 0.3783, 0.3991], ["P", 0.8923, 0.1302, 0.4058], ["P", 0.6285, 0.8805, 0.3954], ["P", 0.8585, 0.6475, 0.4102], ["In", 0.011, 0.2617, 0.3622], ["In", 0.2479, 0.9987, 0.3617], ["In", 0.997, 0.7521, 0.3639], ["In", 0.2466, 0.5005, 0.3612], ["In", 0.5009, 0.2529, 0.359], ["In", 0.7684, 0.0121, 0.3589], ["In", 0.4942, 0.7468, 0.3578], ["In", 0.7634, 0.5118, 0.3607], ["P", 0.125, 0.125, 0.3154], ["P", 0.375, 0.375, 0.3154], ["P", 0.125, 0.625, 0.3154], ["P", 0.375, 0.875, 0.3154], ["P", 0.625, 0.125, 0.3154], ["P", 0.875, 0.375, 0.3154], ["P", 0.625, 0.625, 0.3154], ["P", 0.875, 0.875, 0.3154], ["In", 0.0, 0.0, 0.2704], ["In", 0.25, 0.25, 0.2704], ["In", 0.0, 0.5, 0.2704], ["In", 0.25, 0.75, 0.2704], ["In", 0.5, 0.0, 0.2704], ["In", 0.75, 0.25, 0.2704], ["In", 0.5, 0.5, 0.2704], ["In", 0.75, 0.75, 0.2704], ["P", 0.125, 0.375, 0.2253], ["P", 0.375, 0.125, 0.2253], ["P", 0.125, 0.875, 0.2253], ["P", 0.375, 0.625, 0.2253], ["P", 0.625, 0.375, 0.2253], ["P", 0.875, 0.125, 0.2253], ["P", 0.625, 0.875, 0.2253], ["P", 0.875, 0.625, 0.2253], ["In", 0.0, 0.25, 0.1802], ["In", 0.25, 0.0, 0.1802], ["In", 0.0, 0.75, 0.1802], ["In", 0.25, 0.5, 0.1802], ["In", 0.5, 0.25, 0.1802], ["In", 0.75, 0.0, 0.1802], ["In", 0.5, 0.75, 0.1802], ["In", 0.75, 0.5, 0.1802], ["P", 0.125, 0.125, 0.1352], ["P", 0.375, 0.375, 0.1352], ["P", 0.125, 0.625, 0.1352], ["P", 0.375, 0.875, 0.1352], ["P", 0.625, 0.125, 0.1352], ["P", 0.875, 0.375, 0.1352], ["P", 0.625, 0.625, 0.1352], ["P", 0.875, 0.875, 0.1352], ["In", 0.9935, 0.0097, 0.0899], ["In", 0.2414, 0.2547, 0.0894], ["In", 0.0027, 0.4979, 0.0881], ["In", 0.2532, 0.745, 0.0933], ["In", 0.503, 0.0021, 0.0883], ["In", 0.7511, 0.248, 0.0882], ["In", 0.5055, 0.4957, 0.0915], ["In", 0.7551, 0.7474, 0.0891], ["P", 0.1275, 0.3797, 0.0405], ["P", 0.376, 0.137, 0.0438], ["P", 0.1304, 0.8791, 0.0544], ["P", 0.3658, 0.6093, 0.0503], ["P", 0.6439, 0.3919, 0.044], ["P", 0.872, 0.1263, 0.0378], ["P", 0.6392, 0.8778, 0.042], ["P", 0.8835, 0.6299, 0.0399], ["In", 0.9749, 0.2826, 0.995], ["In", 0.2655, 0.9835, 0.0071], ["In", 0.0233, 0.7634, 0.0025], ["In", 0.2614, 0.5111, 0.9882], ["In", 0.4909, 0.2946, 0.0056], ["In", 0.788, 0.9639, 0.991], ["In", 0.5035, 0.7337, 0.0137], ["In", 0.7572, 0.5266, 0.9887], ["O", 0.0731, 0.794, 0.5559], ["O", 0.3354, 0.2487, 0.5237], ["N", 0.5609, 0.6197, 0.4846], ["N", 0.0261, 0.5885, 0.9029], ["O", 0.7386, 0.2105, 0.9025], ["Ta", 0.8397, 0.781, 0.7392], ["N", 0.515, 0.1546, 0.8757], ["N", 0.265, 0.2604, 0.7703], ["O", 0.206, 0.0502, 0.735], ["N", 0.1693, 0.7391, 0.7464], ["O", 0.4764, 0.9223, 0.8671], ["O", 0.1323, 0.4409, 0.9528], ["O", 0.1727, 0.1034, 0.6529], ["Ta", 0.801, 0.4103, 0.5229], ["Al", 0.5448, 0.051, 0.7465], ["O", 0.4162, 0.4217, 0.9622], ["O", 0.9708, 0.8603, 0.7166], ["O", 0.3994, 0.9914, 0.6416], ["O", 0.9524, 0.6589, 0.7448], ["Ta", 0.726, 0.948, 0.6712], ["O", 0.939, 0.0537, 0.9054], ["Al", 0.4123, 0.8986, 0.5195], ["O", 0.1541, 0.0443, 0.8998], ["O", 0.3757, 0.6294, 0.9507], ["Ta", 0.1452, 0.1963, 0.8951], ["Al", 0.7872, 0.5283, 0.7274], ["O", 0.118, 0.3634, 0.8714], ["O", 0.7077, 0.0063, 0.5418], ["O", 0.1905, 0.5979, 0.5617], ["Ta", 0.2756, 0.775, 0.9493], ["Ta", 0.2075, 0.3526, 0.8169], ["Ta", 0.2778, 0.2247, 0.6412], ["O", 0.4618, 0.6718, 0.7117], ["Ta", 0.3983, 0.5156, 0.6114], ["O", 0.4952, 0.9007, 0.5653], ["N", 0.7253, 0.795, 0.6961], ["Ta", 0.4439, 0.2699, 0.9065], ["O", 0.6371, 0.1229, 0.4657], ["O", 0.426, 0.3669, 0.471], ["O", 0.3726, 0.0701, 0.8079], ["N", 0.6159, 0.7638, 0.8313], ["Ta", 0.617, 0.6614, 0.6684], ["O", 0.8689, 0.5401, 0.6839], ["Ta", 0.1937, 0.1537, 0.54], ["O", 0.0738, 0.904, 0.6373], ["Ta", 0.45, 0.7709, 0.8579], ["Ta", 0.9922, 0.0544, 0.6341], ["N", 0.9314, 0.8812, 0.9663], ["Al", 0.6399, 0.6397, 0.798], ["O", 0.0594, 0.6731, 0.662], ["O", 0.9935, 0.2237, 0.6341], ["O", 0.8483, 0.4016, 0.4671], ["Al", 0.9055, 0.2951, 0.7593], ["O", 0.7699, 0.2441, 0.5112], ["Al", 0.2177, 0.8012, 0.7967], ["O", 0.933, 0.6302, 0.5909], ["O", 0.1182, 0.2714, 0.5684], ["O", 0.6442, 0.0327, 0.7079], ["O", 0.3169, 0.7748, 0.8942], ["N", 0.703, 0.5428, 0.9226], ["O", 0.3588, 0.7735, 0.8119], ["O", 0.7504, 0.65, 0.7629], ["O", 0.3521, 0.0325, 0.5222], ["Al", 0.799, 0.0636, 0.8945], ["O", 0.1565, 0.181, 0.8339], ["O", 0.6551, 0.9263, 0.6212], ["O", 0.8403, 0.728, 0.8724], ["Ta", 0.7611, 0.3792, 0.9074], ["O", 0.948, 0.5241, 0.5184], ["Ta", 0.2273, 0.0828, 0.791], ["Al", 0.6888, 0.9055, 0.818], ["Ta", 0.5027, 0.4469, 0.8401], ["O", 0.5863, 0.004, 0.7964], ["N", 0.8724, 0.4057, 0.8697], ["Al", 0.999, 0.3252, 0.5938], ["Al", 0.2936, 0.7089, 0.5565], ["N", 0.8708, 0.3948, 0.9537], ["O", 0.313, 0.7854, 0.5105], ["N", 0.5548, 0.4018, 0.8968], ["Al", 0.8577, 0.9579, 0.5449], ["O", 0.9186, 0.9619, 0.4983], ["Ta", 0.3919, 0.2747, 0.7345], ["Ta", 0.1036, 0.7943, 0.6929], ["O", 0.8064, 0.8269, 0.5649], ["N", 0.8695, 0.0202, 0.6666], ["N", 0.5295, 0.2085, 0.754], ["Ta", 0.0917, 0.6065, 0.7671], ["Al", 0.6516, 0.8794, 0.5694], ["Al", 0.0341, 0.3306, 0.6721], ["O", 0.0386, 0.2441, 0.934], ["O", 0.3527, 0.3658, 0.6212], ["O", 0.7951, 0.8723, 0.7815], ["O", 0.74, 0.9895, 0.8561], ["O", 0.2849, 0.8251, 0.5915], ["O", 0.7915, 0.2107, 0.7741], ["Al", 0.4872, 0.34, 0.5198], ["O", 0.1773, 0.9406, 0.807], ["Al", 0.4922, 0.0447, 0.838], ["Ta", 0.5117, 0.5496, 0.9325], ["O", 0.3305, 0.1544, 0.5919], ["Al", 0.2474, 0.4781, 0.6897], ["N", 0.3619, 0.3683, 0.8421], ["O", 0.9261, 0.036, 0.5837], ["Al", 0.6705, 0.1352, 0.5179], ["Ta", 0.997, 0.6846, 0.8607], ["Ta", 0.3115, 0.9993, 0.6901], ["Ta", 0.6959, 0.6669, 0.8813], ["Al", 0.4245, 0.8732, 0.6123], ["O", 0.045, 0.8283, 0.8838], ["Al", 0.6138, 0.1308, 0.921], ["O", 0.4253, 0.98, 0.7282], ["O", 0.5696, 0.7236, 0.9129], ["O", 0.9675, 0.5747, 0.8161], ["N", 0.1389, 0.1523, 0.4861], ["N", 0.2629, 0.8426, 0.682], ["Ta", 0.0194, 0.4318, 0.914], ["Ta", 0.0476, 0.6409, 0.5436], ["Al", 0.9076, 0.4392, 0.8158], ["O", 0.6092, 0.3486, 0.816], ["Ta", 0.0365, 0.9362, 0.9243], ["O", 0.5191, 0.5513, 0.7862], ["Ta", 0.5743, 0.5788, 0.5397], ["O", 0.5138, 0.8921, 0.4811], ["O", 0.1376, 0.5146, 0.7227], ["O", 0.4791, 0.7642, 0.6439], ["O", 0.4628, 0.591, 0.8711], ["O", 0.1234, 0.7079, 0.8217], ["Al", 0.9566, 0.5726, 0.6437], ["N", 0.3058, 0.5831, 0.6541], ["O", 0.1687, 0.6747, 0.9763], ["N", 0.5195, 0.2081, 0.9531], ["O", 0.6824, 0.5531, 0.8404], ["N", 0.6386, 0.5409, 0.7068], ["O", 0.0959, 0.6541, 0.4859], ["O", 0.6302, 0.4149, 0.5161], ["O", 0.5389, 0.5408, 0.632], ["O", 0.547, 0.2022, 0.5395], ["O", 0.1459, 0.0222, 0.5672], ["O", 0.7431, 0.556, 0.5501], ["N", 0.1782, 0.9061, 0.9573], ["Al", 0.7852, 0.6817, 0.5797], ["O", 0.3827, 0.8441, 0.9856], ["O", 0.008, 0.3394, 0.7973], ["O", 0.187, 0.3444, 0.6724], ["Al", 0.3619, 0.7191, 0.6762], ["O", 0.2837, 0.2379, 0.9161], ["O", 0.8293, 0.4325, 0.7672], ["Al", 0.6568, 0.2524, 0.7813], ["O", 0.8762, 0.354, 0.5681], ["O", 0.9653, 0.2865, 0.7131], ["Al", 0.4986, 0.5419, 0.7325], ["O", 0.4202, 0.6423, 0.5689], ["O", 0.0149, 0.4356, 0.6316], ["O", 0.5818, 0.5947, 0.9844], ["O", 0.4625, 0.4511, 0.5551], ["Al", 0.1454, 0.8874, 0.5893], ["O", 0.1908, 0.4987, 0.7993], ["O", 0.7285, 0.6621, 0.6289], ["O", 0.3878, 0.4369, 0.7197], ["N", 0.3687, 0.1869, 0.6861], ["O", 0.6294, 0.7254, 0.5592], ["Al", 0.4176, 0.1397, 0.5495], ["O", 0.7074, 0.0235, 0.9377]]}, "structure_after_r2scan": {"lattice_angstrom": [[11.81, 0.0, 0.0], [0.0, 11.81, 0.0], [0.0, 0.0, 32.76]], "sites_fractional": [["In", 0.0179, 0.0262, 0.4595], ["In", 0.264, 0.2566, 0.4582], ["In", 0.9773, 0.514, 0.4524], ["In", 0.2198, 0.7342, 0.4556], ["In", 0.5136, 0.0144, 0.4368], ["In", 0.7488, 0.2447, 0.4444], ["In", 0.4956, 0.4905, 0.441], ["In", 0.6151, 0.7567, 0.4588], ["P", 0.1257, 0.3843, 0.4139], ["P", 0.365, 0.132, 0.4046], ["P", 0.1199, 0.8797, 0.4113], ["P", 0.3613, 0.6291, 0.4069], ["P", 0.6302, 0.3748, 0.3998], ["P", 0.8894, 0.1264, 0.4062], ["P", 0.6282, 0.8743, 0.3967], ["P", 0.8539, 0.6452, 0.4111], ["In", 0.0083, 0.259, 0.3627], ["In", 0.2451, 0.9951, 0.3619], ["In", 0.9937, 0.7483, 0.3645], ["In", 0.2434, 0.4969, 0.3615], ["In", 0.498, 0.2499, 0.3595], ["In", 0.7656, 0.0092, 0.3594], ["In", 0.4917, 0.7443, 0.3584], ["In", 0.7609, 0.5096, 0.3613], ["P", 0.125, 0.125, 0.3154], ["P", 0.375, 0.375, 0.3154], ["P", 0.125, 0.625, 0.3154], ["P", 0.375, 0.875, 0.3154], ["P", 0.625, 0.125, 0.3154], ["P", 0.875, 0.375, 0.3154], ["P", 0.625, 0.625, 0.3154], ["P", 0.875, 0.875, 0.3154], ["In", 0.0, 0.0, 0.2704], ["In", 0.25, 0.25, 0.2704], ["In", 0.0, 0.5, 0.2704], ["In", 0.25, 0.75, 0.2704], ["In", 0.5, 0.0, 0.2704], ["In", 0.75, 0.25, 0.2704], ["In", 0.5, 0.5, 0.2704], ["In", 0.75, 0.75, 0.2704], ["P", 0.125, 0.375, 0.2253], ["P", 0.375, 0.125, 0.2253], ["P", 0.125, 0.875, 0.2253], ["P", 0.375, 0.625, 0.2253], ["P", 0.625, 0.375, 0.2253], ["P", 0.875, 0.125, 0.2253], ["P", 0.625, 0.875, 0.2253], ["P", 0.875, 0.625, 0.2253], ["In", 0.0, 0.25, 0.1802], ["In", 0.25, 0.0, 0.1802], ["In", 0.0, 0.75, 0.1802], ["In", 0.25, 0.5, 0.1802], ["In", 0.5, 0.25, 0.1802], ["In", 0.75, 0.0, 0.1802], ["In", 0.5, 0.75, 0.1802], ["In", 0.75, 0.5, 0.1802], ["P", 0.125, 0.125, 0.1352], ["P", 0.375, 0.375, 0.1352], ["P", 0.125, 0.625, 0.1352], ["P", 0.375, 0.875, 0.1352], ["P", 0.625, 0.125, 0.1352], ["P", 0.875, 0.375, 0.1352], ["P", 0.625, 0.625, 0.1352], ["P", 0.875, 0.875, 0.1352], ["In", 0.9946, 0.0079, 0.0902], ["In", 0.2426, 0.2529, 0.0896], ["In", 0.0025, 0.4975, 0.0882], ["In", 0.2543, 0.7435, 0.0932], ["In", 0.5036, 0.0005, 0.0883], ["In", 0.7516, 0.2466, 0.0882], ["In", 0.5064, 0.4946, 0.091], ["In", 0.7546, 0.7468, 0.0889], ["P", 0.1269, 0.3775, 0.041], ["P", 0.3734, 0.1318, 0.0434], ["P", 0.1289, 0.8758, 0.0542], ["P", 0.3647, 0.6061, 0.05], ["P", 0.642, 0.3866, 0.0432], ["P", 0.8715, 0.1221, 0.0383], ["P", 0.6375, 0.8757, 0.0414], ["P", 0.8802, 0.6254, 0.0396], ["In", 0.9747, 0.2771, 0.9965], ["In", 0.2642, 0.9771, 0.0065], ["In", 0.0203, 0.7583, 0.0027], ["In", 0.2567, 0.5055, 0.9888], ["In", 0.4902, 0.2846, 0.0049], ["In", 0.7891, 0.9602, 0.9914], ["In", 0.5031, 0.7296, 0.0132], ["In", 0.7533, 0.5178, 0.9888], ["O", 0.0646, 0.7849, 0.5562], ["O", 0.3305, 0.2379, 0.5245], ["N", 0.5528, 0.6122, 0.4858], ["N", 0.0202, 0.5741, 0.9021], ["O", 0.7373, 0.1997, 0.901], ["Ta", 0.8357, 0.7698, 0.7396], ["N", 0.513, 0.1424, 0.8753], ["N", 0.2622, 0.2451, 0.772], ["O", 0.2001, 0.0363, 0.7364], ["N", 0.1692, 0.721, 0.7481], ["O", 0.4772, 0.9105, 0.8679], ["O", 0.1304, 0.4322, 0.9525], ["O", 0.1698, 0.0873, 0.655], ["Ta", 0.794, 0.4001, 0.5232], ["Al", 0.5368, 0.0364, 0.7467], ["O", 0.4151, 0.4139, 0.9621], ["O", 0.9672, 0.8516, 0.7176], ["O", 0.3904, 0.9772, 0.6428], ["O", 0.9542, 0.6499, 0.7429], ["Ta", 0.7156, 0.9358, 0.6713], ["O", 0.9435, 0.0472, 0.9017], ["Al", 0.4021, 0.8879, 0.5202], ["O", 0.158, 0.0294, 0.898], ["O", 0.3723, 0.6217, 0.9513], ["Ta", 0.1401, 0.1816, 0.8967], ["Al", 0.7805, 0.5147, 0.727], ["O", 0.1116, 0.3451, 0.8727], ["O", 0.6988, 0.9926, 0.5413], ["O", 0.1804, 0.5871, 0.5624], ["Ta", 0.2734, 0.7671, 0.9495], ["Ta", 0.2075, 0.3362, 0.8188], ["Ta", 0.2725, 0.2097, 0.6436], ["O", 0.454, 0.6607, 0.7128], ["Ta", 0.3925, 0.5012, 0.6128], ["O", 0.4863, 0.8878, 0.5656], ["N", 0.7196, 0.7837, 0.6972], ["Ta", 0.4408, 0.2566, 0.9055], ["O", 0.6307, 0.1144, 0.4657], ["O", 0.4177, 0.3593, 0.4715], ["O", 0.3658, 0.0528, 0.8091], ["N", 0.6141, 0.7507, 0.8312], ["Ta", 0.6092, 0.6521, 0.6689], ["O", 0.8622, 0.5272, 0.6838], ["Ta", 0.1878, 0.1418, 0.5405], ["O", 0.0633, 0.8921, 0.6371], ["Ta", 0.4486, 0.7599, 0.859], ["Ta", 0.9823, 0.0388, 0.6339], ["N", 0.9309, 0.8778, 0.9656], ["Al", 0.6384, 0.6262, 0.798], ["O", 0.0536, 0.6585, 0.6619], ["O", 0.9907, 0.2092, 0.6337], ["O", 0.8415, 0.3936, 0.4674], ["Al", 0.8981, 0.2807, 0.7595], ["O", 0.7636, 0.2333, 0.5117], ["Al", 0.2163, 0.7846, 0.798], ["O", 0.925, 0.6178, 0.5916], ["O", 0.1109, 0.2617, 0.5671], ["O", 0.6355, 0.0219, 0.7078], ["O", 0.3142, 0.7645, 0.8944], ["N", 0.6981, 0.5319, 0.9231], ["O", 0.358, 0.7597, 0.8129], ["O", 0.7503, 0.6365, 0.7629], ["O", 0.3422, 0.0219, 0.5239], ["Al", 0.8007, 0.0546, 0.8935], ["O", 0.1523, 0.1685, 0.8346], ["O", 0.6459, 0.9105, 0.6213], ["O", 0.8368, 0.7173, 0.8723], ["Ta", 0.7575, 0.3681, 0.9074], ["O", 0.9374, 0.5181, 0.518], ["Ta", 0.2201, 0.0665, 0.7926], ["Al", 0.6859, 0.8936, 0.8185], ["Ta", 0.5032, 0.4353, 0.8409], ["O", 0.5811, 0.9888, 0.7964], ["N", 0.8676, 0.3942, 0.8697], ["Al", 0.9932, 0.3122, 0.5939], ["Al", 0.2854, 0.6961, 0.5577], ["N", 0.8696, 0.3839, 0.9535], ["O", 0.3048, 0.7733, 0.5117], ["N", 0.5542, 0.39, 0.897], ["Al", 0.8488, 0.9442, 0.5444], ["O", 0.91, 0.951, 0.4977], ["Ta", 0.3877, 0.2624, 0.7357], ["Ta", 0.0955, 0.774, 0.6961], ["O", 0.7981, 0.8128, 0.564], ["N", 0.8594, 0.0061, 0.6666], ["N", 0.5229, 0.1935, 0.7554], ["Ta", 0.0871, 0.5894, 0.7683], ["Al", 0.6431, 0.8659, 0.5694], ["Al", 0.0273, 0.3155, 0.6723], ["O", 0.0425, 0.2263, 0.9388], ["O", 0.3496, 0.3519, 0.6244], ["O", 0.7924, 0.8601, 0.7821], ["O", 0.7373, 0.9787, 0.8563], ["O", 0.2767, 0.813, 0.5923], ["O", 0.7853, 0.1948, 0.7744], ["Al", 0.4794, 0.3274, 0.5199], ["O", 0.1718, 0.9231, 0.8079], ["Al", 0.4882, 0.0314, 0.8379], ["Ta", 0.5074, 0.5379, 0.9332], ["O", 0.3236, 0.1437, 0.593], ["Al", 0.2425, 0.4627, 0.6905], ["N", 0.3606, 0.3563, 0.8441], ["O", 0.9147, 0.0223, 0.5837], ["Al", 0.664, 0.1238, 0.5181], ["Ta", 0.9931, 0.6723, 0.8606], ["Ta", 0.3022, 0.9832, 0.6912], ["Ta", 0.6921, 0.6567, 0.8815], ["Al", 0.4165, 0.8608, 0.6128], ["O", 0.0447, 0.8116, 0.8858], ["Al", 0.6137, 0.1192, 0.9201], ["O", 0.4181, 0.9637, 0.7288], ["O", 0.5676, 0.7166, 0.9127], ["O", 0.9602, 0.5632, 0.8155], ["N", 0.1353, 0.141, 0.4864], ["N", 0.2513, 0.8271, 0.6829], ["Ta", 0.0157, 0.4198, 0.915], ["Ta", 0.0392, 0.6325, 0.544], ["Al", 0.9007, 0.4267, 0.8155], ["O", 0.6052, 0.336, 0.8157], ["Ta", 0.0373, 0.9276, 0.9232], ["O", 0.5158, 0.5398, 0.787], ["Ta", 0.5661, 0.5657, 0.5403], ["O", 0.5001, 0.883, 0.4806], ["O", 0.1332, 0.4991, 0.7237], ["O", 0.4699, 0.7515, 0.6446], ["O", 0.4623, 0.5798, 0.8727], ["O", 0.122, 0.6904, 0.8227], ["Al", 0.9505, 0.5586, 0.6437], ["N", 0.2989, 0.5693, 0.6549], ["O", 0.1645, 0.6689, 0.9765], ["N", 0.5204, 0.1981, 0.9523], ["O", 0.6783, 0.5404, 0.8407], ["N", 0.6312, 0.5316, 0.7076], ["O", 0.0891, 0.645, 0.4861], ["O", 0.6226, 0.4042, 0.5152], ["O", 0.5331, 0.5294, 0.6328], ["O", 0.5402, 0.1901, 0.5397], ["O", 0.1376, 0.0119, 0.568], ["O", 0.7339, 0.5429, 0.5513], ["N", 0.1757, 0.8991, 0.9571], ["Al", 0.7765, 0.6688, 0.5804], ["O", 0.3803, 0.8382, 0.9854], ["O", 0.9984, 0.3258, 0.7973], ["O", 0.1805, 0.3289, 0.6734], ["Al", 0.3533, 0.7054, 0.6771], ["O", 0.2811, 0.2232, 0.9161], ["O", 0.8211, 0.4186, 0.7669], ["Al", 0.6515, 0.2377, 0.7814], ["O", 0.8713, 0.3441, 0.5679], ["O", 0.9564, 0.2726, 0.713], ["Al", 0.4914, 0.5314, 0.7335], ["O", 0.4104, 0.627, 0.5696], ["O", 0.009, 0.4213, 0.6321], ["O", 0.5784, 0.5899, 0.9839], ["O", 0.4574, 0.4363, 0.5563], ["Al", 0.1377, 0.8765, 0.5902], ["O", 0.185, 0.4807, 0.8006], ["O", 0.7213, 0.6516, 0.6299], ["O", 0.3821, 0.4247, 0.7212], ["N", 0.3639, 0.1721, 0.6881], ["O", 0.6203, 0.7118, 0.5606], ["Al", 0.411, 0.1285, 0.5509], ["O", 0.711, 0.0163, 0.9374]]}, "definitions": "The barrier for holes is the channel's valence edge less the insulator's, and that for electrons is the insulator's conduction edge less the channel's. By our own rule, the glass's valence edge passes over one filled level for every 20 anions, which in oxides usually puts it 0.2 to 0.7 eV under the highest, and with nitrogen can put it further. Its conduction edge passes over up to as many empty levels that are spread over fewer than ten atoms.", "run_times": ["r²SCAN and HSE06 on the channel's crystal in our DFT code (8 atoms): 28 s on 16 vCPUs (AMD EPYC).", "melt, quench and vibrations of the glass with PET-MAD, 6 runs (107 atoms): 2,196 to 2,547 s each on 4 vCPUs (AMD EPYC).", "r²SCAN relaxation of the glass in our DFT code, 6 runs (107 atoms): 166 to 390 s each on 16 vCPUs (AMD EPYC, Intel Xeon).", "levels of the glass in our DFT code, once with HSE06 and twice with dielectric-dependent PBE0, 6 runs (107 atoms): 155 to 775 s each on 16 vCPUs (AMD EPYC, Intel Xeon).", "melt and quench of the insulator on the channel with PET-MAD, 10 runs (251 atoms): 882 to 6,106 s each on 16 vCPUs (AMD EPYC, Intel Xeon).", "r²SCAN relaxation of the stack in our DFT code, 10 runs (251 atoms): 221 to 434 s each on 16 vCPUs (AMD EPYC)."]}